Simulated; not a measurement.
{"formula": "CaAgBi2", "space_group": "P4/nmm", "property": "optical response and colour of a metal", "method": {"name": "r²SCAN+rVV10", "program": "dft", "known_error": "In our tests on 21 metals, its reflectance near 633 nm missed the measured one by 4 percentage points in the median, but by 19 to 28 in copper, TiN and AuAl₂, and in an earlier test by 38 in VN."}, "notes": ["The spectrum is that of independent particles, without local fields or spin–orbit coupling. The free electrons' damping isn't calculated, but taken as 0.1 eV. The transitions between bands are smeared by 0.1 eV, and their lifetimes, which would smooth peaks and dips, are left out.", "A reflectance is a flat surface's at normal incidence, and the colour is that of its mirror reflection in daylight. They and ε are means over polarisations. The film is free-standing and has that mean ε, and the sunlight is AM1.5G. The sphere is far smaller than the wavelength, and a value for a range is a mean over photon energy. The dip is the lowest clear local minimum from 390 to 750 nm, and its place is only rough.", "r²SCAN+rVV10 puts the filled d bands of Ag too high, so any transitions from them begin too low, in a true metal by some tenths of an eV.", "The lowest plasmon is taken as the first energy at which ε₁ rises through zero with an ε₂ under 2, or under 5 if that zero is sharp. The strongest peak of energy loss can lie far higher."], "structure": {"origin_choice": 2, "cell": {"a": 4.603, "c": 10.08}, "sites": [["Ca", "2c", 0.25, 0.25, 0.242], ["Ag", "2a", 0.75, 0.25, 0], ["Bi", "2b", 0.75, 0.25, 0.5], ["Bi", "2c", 0.25, 0.25, 0.8179]], "relaxed_in": "r²SCAN+rVV10", "starting_structure": "a calculated one from the Alexandria database"}, "values": {"unscreened_plasma_energy_of_free_electrons_eV": 4.67, "least_unscreened_plasma_energy_over_polarisations_eV": 3.77, "polarisation_of_plasmon_and_onset": "across c", "lowest_plasmon_eV": 2.32, "interband_onset_eV": null, "width_of_clear_window_above_plasmon_eV": 0.0, "reflectance_percent": {"450 nm": 41, "550 nm": 36, "633 nm": 65, "650 nm": 68}, "permittivity_at_633_nm": {"ε1": -7.0, "ε2": 5.8}, "dip_in_reflectance": {"wavelength_nm": 520, "reflectance_percent": 27}, "interband_ε2": {"0.5 eV": 129, "0.75 eV": 63, "1 eV": 35, "1.25 eV": 17, "1.5 eV": 9.5, "2 eV": 5.3, "3 eV": 16, "5 eV": 5.6}, "plasmonic_quality_−ε1/ε2_at_633_nm": 1.2, "colour_CIELAB": {"L*": 71, "a*": 26, "b*": 3, "C*": 26}, "sunlight_absorbed_by_an_opaque_piece_percent": 33, "daylight_through_a_10_nm_film_percent": 58, "width_of_hyperbolic_range_eV": 0.0, "absorption_of_a_small_sphere_in_water_um2_per_um3": {"400 to 700 nm": 23, "700 to 1350 nm": 4.0}, "mean_interband_ε2_from_800_to_2500_nm": 44}, "ground_state": {"method": "r²SCAN+rVV10", "program": "dft", "energy_above_hull_meV_per_atom": 43, "magnetic_order": "none"}, "notes_on_the_results": {"notes": ["The free electrons' plasma energy is 4.67 eV (5.1 across c and 3.8 along c). The plasmon is given for light polarised across c, where the crystal conducts best. With the transitions between bands, the lowest plasmon lies at 2.32 eV, where that polarisation's ε₁ rises through zero and ε₂, with the free electrons' part, is 4.7. With such a loss a zero counts only if its width is under a fifth of its energy, and this one's width is 0.39 eV. By axis, the lowest plasmons are: 2.32 eV across c and none under 8 eV (a zero at 2.19 eV is too damped) along c.", "Up to 8 eV, the mean ε₂ of the transitions between bands has a local peak of 16 at 3.0 eV. For light polarised across c, the ε₂ of the transitions between bands is already over 1 at 0.3 eV, the lowest energy that is looked at, so no onset is given. It is over 1 at the plasmon, so no clear window, in which it would stay under 1, opens there.", "At 633 nm, by axis, ε is −8.5 + 5.6i across c and −3.8 + 6.1i along c. Depending on the polarisation, it reflects 72% across c and 52% along c, a contrast of 20 points.", "Between 0.5 and 5 eV, a small sphere of it in water absorbs with its most prominent peak at 2.18 eV, where its cross-section for each volume is 47 μm² per μm³ and ε is −3.6 + 4.3i for the polarisation that absorbs most. By 5 eV that cross-section has risen further, to 92. The sphere's plasmon needs ε₁ near −3.5 and a small ε₂.", "From 2.19 eV to 2.32 eV, ε₁ is negative for one polarisation and positive for another, and that is the widest of several such stretches. But to count as hyperbolic it has to be larger in size than ε₂ in both, and no such range is 0.05 eV wide. Within that stretch it comes nearest at 2.26 eV, where ε is −1.6 + 4.4i across c and 1.6 + 5.0i along c."]}, "run_times": {"this_property": ["r²SCAN+rVV10 single point with independent-particle optics (8 atoms, 294 k-points, 147-point k-mesh for the optics, 129 bands, k·p interpolation between the k-points): 65 s on 4 vCPUs (AMD EPYC)."]}}